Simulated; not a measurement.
{"formula": "MgIrBr6", "space_group": "C2/m", "property": "Bader charges", "method": {"name": "r²SCAN+rVV10, with Bader's analysis of the density", "program": "our DFT code", "known_error": "In our tests on over 100 crystals, our DFT code's and VASP's mean charges of an element differed by 0.01 e in the median, and by about 0.3 e at most, in perchlorates, where our DFT code's match a calculation with all the electrons."}, "notes": ["A Bader charge is not an oxidation state: in a salt it's usually smaller, and in an alloy it also counts how the atoms share the space.", "Our own script averages the atoms' charges, and gives any maximum of the density on a bond between two like atoms of a non-metal or metalloid to those atoms.", "The values leave out spin–orbit coupling.", "The remaining notes are on the crystal's structure and ground state.", "The ground state's two gaps alone don't show whether spin–orbit coupling has inverted the bands.", "Without a U, the gap in r²SCAN+rVV10 of a compound with moments on an open d shell can be several times too narrow.", "The magnetic orders were compared without spin–orbit coupling, which is strong on Ir, and can change which is lowest.", "r²SCAN+rVV10 can choose the wrong magnetic order, or give one to a crystal that really has none."], "caution": "The crystal's structure or ground state is in some doubt; see the notes after the results.", "structure": {"cell": {"a": 6.459, "b": 11.008, "c": 6.378, "beta": 90.02}, "sites": [["Mg", "2a", 0, 0, 0], ["Ir", "2c", 0, 0, 0.5], ["Br", "4i", 0.3107, 0, 0.2756], ["Br", "8j", 0.1565, 0.1575, 0.7331]], "relaxed_in": "r²SCAN+rVV10", "starting_structure": "a calculated one from the Alexandria database"}, "values": {"mean_charges_e": {"Mg": 1.71, "Ir": 0.79, "Br": -0.42}, "mean_basin_volumes_Å3": {"Mg": 5.8, "Ir": 15.8, "Br": 34.1}}, "ground_state": {"method": "r²SCAN+rVV10", "program": "our DFT code", "energy_above_hull_meV_per_atom": 70, "magnetic_order": "antiferromagnetic", "kind_of_order_is_decided_in_this_method": false}, "notes_on_the_results": {"notes": ["The remaining notes are on the crystal's structure and ground state.", "The crystal's relaxation moved far from the starting structure.", "The magnetic order is undecided, since the lowest states are too close to rank with confidence."]}, "run_times": {"this_property": ["Our DFT code, r²SCAN+rVV10 single point with Bader charges (16 atoms, 192 k-points, spin-polarised): 68 s on 16 vCPUs (Intel Xeon)."]}}